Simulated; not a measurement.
{"formula": "C11H12O4", "space_group": "Cc", "property": "relaxed structure and formation energy", "method": {"name": "r²SCAN+rVV10", "program": "dft", "known_error": "On molecular and organic crystals with hydrogen in our tests, none with a Hubbard U, it put 14 formation energies 0.1 eV per atom below their measured enthalpies, and made volumes 5% too small, on average. Its competing phases and elements may have used any of our builds. Put on one zero, their energies agreed within 0.13 meV per atom in nine of ten, but about one magnetic run in fifty ended in another state."}, "notes": ["The hull is built from a list of measured and predicted phases of these elements, in the same method. Most of those were relaxed by a learned potential and then loosely by DFT, which in a few left the potential's cell as it was.", "The formation energy leaves out zero-point energy, which matters with so much hydrogen.", "The cohesive energy is relative to free atoms, and not to free molecules.", "An organic compound can lie far above the hull and still keep, since its bonds change only over high barriers.", "The groups are judged by their atoms' distances, and leave out bonds to metals.", "A label such as C1 counts that element's sites, in the structure's order.", "The formation energy is relative to graphite, H₂ molecules and O₂ molecules.", "Our list of phases has no other structure of this formula, so none was compared.", "In a crystal of molecules, the gap in r²SCAN+rVV10 was typically 35 to 45% narrower than by G₀W₀ in our tests."], "structure": {"cell": {"a": 5.337, "b": 18.243, "c": 9.433, "beta": 102.95}, "sites": [["C", "4a", 0, 0.0299, 0], ["C", "4a", 0.0053, 0.1039, 0.5825], ["C", "4a", 0.0212, 0.0491, 0.4602], ["C", "4a", 0.1006, 0.1462, 0.112], ["C", "4a", 0.1711, 0.0738, 0.0956], ["C", "4a", 0.194, 0.3707, 0.4372], ["C", "4a", 0.2186, 0.3814, 0.0576], ["C", "4a", 0.2668, 0.4382, 0.8466], ["C", "4a", 0.2671, 0.4434, 0.4239], ["C", "4a", 0.3652, 0.3259, 0.5339], ["C", "4a", 0.3782, 0.2227, 0.8744], ["H", "4a", 0.001, 0.2373, 0.3372], ["H", "4a", 0.0887, 0.082, 0.6904], ["H", "4a", 0.1078, 0.1543, 0.5688], ["H", "4a", 0.1181, 0.4244, 0.104], ["H", "4a", 0.1892, 0.0588, 0.4147], ["H", "4a", 0.1697, 0.3281, 0.0956], ["H", "4a", 0.1834, 0.2259, 0.808], ["H", "4a", 0.2823, 0.4227, 0.7374], ["H", "4a", 0.3527, 0.0521, 0.1549], ["H", "4a", 0.3189, 0.2691, 0.5491], ["H", "4a", 0.3951, 0.166, 0.2684], ["H", "4a", 0.3744, 0.2324, 0.9881], ["O", "4a", 0.1214, 0.4939, 0.3337], ["O", "4a", 0.1327, 0.3823, 0.9], ["O", "4a", 0.2593, 0.1935, 0.2028], ["O", "4a", 0.4639, 0.1499, 0.8554]], "relaxed_in": "r²SCAN+rVV10", "before_relaxation": {"source": "a measured one from the Crystallography Open Database", "space_group": "Cc", "cell": {"a": 5.458, "b": 18.473, "c": 9.635, "beta": 104.07}, "sites": [["C", "4a", 0, 0.0286, 0], ["C", "4a", 0.0052, 0.1046, 0.5772], ["C", "4a", 0.0207, 0.0499, 0.4598], ["C", "4a", 0.0931, 0.1427, 0.1144], ["C", "4a", 0.1669, 0.0714, 0.0977], ["C", "4a", 0.1998, 0.3738, 0.4391], ["C", "4a", 0.2285, 0.3823, 0.0545], ["C", "4a", 0.268, 0.4393, 0.8485], ["C", "4a", 0.2724, 0.4449, 0.4248], ["C", "4a", 0.3666, 0.33, 0.5331], ["C", "4a", 0.3898, 0.2181, 0.8764], ["H", "4a", 0.0128, 0.2474, 0.3567], ["H", "4a", 0.0779, 0.0842, 0.6734], ["H", "4a", 0.0954, 0.1499, 0.5661], ["H", "4a", 0.1482, 0.4206, 0.1001], ["H", "4a", 0.1695, 0.0588, 0.4187], ["H", "4a", 0.1953, 0.3347, 0.0932], ["H", "4a", 0.2241, 0.2271, 0.8111], ["H", "4a", 0.3002, 0.4245, 0.7547], ["H", "4a", 0.3244, 0.053, 0.1509], ["H", "4a", 0.3258, 0.2805, 0.5423], ["H", "4a", 0.3482, 0.1664, 0.2704], ["H", "4a", 0.3763, 0.2239, 0.9755], ["O", "4a", 0.128, 0.4944, 0.3321], ["O", "4a", 0.1385, 0.3843, 0.9005], ["O", "4a", 0.2521, 0.1898, 0.2042], ["O", "4a", 0.4686, 0.1465, 0.8561]]}}, "values": {"formation_energy_eV_per_atom": -0.295, "energy_above_hull_meV_per_atom": 227, "cohesive_energy_eV_per_atom": 4.9, "band_gap_eV": 3.73, "gap_is_direct": true, "least_direct_gap_eV": 3.73, "density_g_per_cm3": 1.55, "volume_Å3_per_atom": 8.29, "magnetic_order": "none", "covalent_groups_of_non_metals_per_formula_unit": {"C11H12O4": 1}, "dimensions_of_bonding": 0, "is_polar": true, "nearest_neighbours_Å": {"H–O": 0.98, "C–H": 1.08, "C–O": 1.35, "C–C": 1.38}, "neighbours": {"C1": "3 C (1 at 1.38, 1 at 1.39 and 1 at 1.50 Å)", "C2": "2 H at 1.09 Å (108° apart) and 2 C at 1.52 and 1.54 Å (C–C–C 103°)", "C3": "1 H at 1.09 Å and 3 C (1 at 1.50, 1 at 1.54 and 1 at 1.55 Å)", "C4, C6 and C9": "1 O at 1.35 to 1.37 Å and 2 C at 1.38 to 1.40 Å", "C5 and C10": "1 H at 1.08 Å and 2 C at 1.39 to 1.40 Å (C–C–C 118 to 121°)", "C7": "2 H at 1.09 Å (109° apart), 1 O at 1.45 Å and 1 C at 1.52 Å (O–C–C 103°)", "C8": "1 H at 1.09 Å, 2 O at 1.40 and 1.45 Å and 1 C at 1.55 Å", "C11": "3 H at 1.09 Å and 1 O at 1.43 Å", "H1, H2, H3, H4, H5, H6, H7, H8, H9, H10 and H12": "1 C at 1.08 to 1.09 Å", "H11": "1 O at 0.98 Å, facing 1 O at 1.79 Å (O–H···O 175°)", "O1, O2 and O4": "2 C at 1.35 to 1.45 Å (108 to 118° apart)", "O3": "1 H at 0.98 Å and 1 C at 1.37 Å"}, "lowest_mixture_of_other_formulas": [{"formula": "H2O", "space_group": "R-3", "share_of_atoms": 0.444, "formation_energy_eV_per_atom": -1.067, "structure_is_from": "the Materials Project"}, {"formula": "C", "share_of_atoms": 0.37}, {"formula": "CH4", "space_group": "I-43m", "share_of_atoms": 0.185, "formation_energy_eV_per_atom": -0.258, "structure_is_from": "the Materials Project"}], "energy_above_that_mixture_meV_per_atom": 227}, "measured": ["Measured at 193 K: a = 5.458 Å, b = 18.473 Å, c = 9.635 Å and β = 104.07° (Journal of the American Chemical Society, 2005; COD 4100441). The relaxed volume is 5.0% smaller. In the measured cell, the relaxed fractional coordinates put every atom but H within 0.10 Å of its measured place, and every H within 0.28 Å. A measured place of H is often rough, above all where it was found with X-rays, which hardly see H and put it too near the atom that it is bonded to."], "notes_on_the_results": {"notes": ["DFT reaches this structure both by itself and after a learned potential has taken the relaxation's first steps. No distortion of lower symmetry was looked for, except any that an order of spins or orbitals brings, so the crystal may be unstable against one.", "Its volume ends 5% smaller than in the measured structure from which it began. The calculation leaves out thermal and zero-point expansion.", "The strongest bonds, judged by their lengths, form separate C₁₁H₁₂O₄ groups, and the shortest contact between those is H–O at 1.79 Å. Between atoms other than H it is O–O at 2.77 Å.", "No moments survive from a start with parallel spins.", "The band gap is direct, at the zone-boundary point k = (0, 1, 0). Here k is in the reciprocal axes of the conventional cell."]}, "run_times": {"relaxation_and_ground_state": ["The learned potential PET-MAD, first guess at the structure, which DFT may not use (54 atoms): 77 s on 4 vCPUs (AMD EPYC).", "r²SCAN+rVV10 single point, 2 runs (54 atoms, 20 k-points, spin-polarised): 13 to 17 s each on 16 vCPUs (AMD EPYC).", "r²SCAN+rVV10 relaxation, 5 runs (54 atoms): from 16 s (24 k-points, 2 steps) to 35 s (20 k-points, 13 steps) on 16 vCPUs (AMD EPYC), summing to 2.0 min.", "r²SCAN+rVV10 single point with band energies, 2 runs (54 atoms, 24 k-points): 13 s (bands at 15 k-points) and 29 s (bands at 70 k-points) on 16 vCPUs (AMD EPYC).", "Together these used 57 vCPU-minutes."]}}